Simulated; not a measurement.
{"title": "The residual resistivity of NiSi (MnP type) with H between the sites, 6.2 for each 100 of all its sites", "composition, at.%": {"Ni": 47.1, "Si": 47.1, "H": 5.9}, "the perfect crystal": "NiSi (MnP type), Pnma (62)", "series": ["The residual resistivity of NiSi (MnP type) with H between the sites", "The residual resistivity of NiSi (MnP type) with defects, about 6 for each 100 of all the crystal's sites", "The residual resistivity of conductors with H between the sites, about 6 for each 100 of all the crystal's sites"], "method": "The Kubo–Greenwood formula, summed by our own script on the levels and velocities of plane-wave PAW DFT in VASP 6.6.1, in r²SCAN, PBEsol and LDA, all on structures that PBEsol relaxed at 400 eV on 2×2×2 k-points. Each method has one self-consistent run on each cell, on 8 other inequivalent k-points, at 400 eV, with a Gaussian smearing of 0.1 eV and the PBE PAW datasets H, Si and Ni. These cells have no spin, since PBEsol, begun with parallel moments, had kept none over 0.15 μB by the end of its relaxation, though its iterations can lose weak ones. A periodic cell conducts perfectly by itself, so each one's conductivity, as a mean over directions, was summed with an added scattering rate η of 0.1 to 0.5 eV (a Lorentzian's half width), and fitted to 1/(ρ + aη) + cη. The result is the cells' mean ρ, and the extrapolation is our own. The atoms are at rest, so it leaves out phonons, as well as grain boundaries, surfaces, spin–orbit coupling and localisation beyond the cell.", "structures found by": "Three supercells of different shapes each had 96 Ni and 96 Si sites. In each, 12 H atoms were put at random, but at least 2.1 Å apart, on images of one place. That place is the lowest that the learned potential PET-MAD found for a lone one, by relaxing it from 8 holes and points between neighbours. Each cell was shaken and relaxed on PET-MAD, and PBEsol then relaxed its atoms and its cell. The disorder is frozen in, and wasn't annealed. We didn't calculate whether the crystal would hold so much, or would hold it in this form, so a real film may instead have other defects, clusters or a second phase.", "our tests": "We compared about 680 of our results with about 3 defects for each 100 sites, in PBEsol, with the dilute limit by another method and program, which they needn't match exactly. In hosts with ample carriers, about 530 defects with no spin gave a median of 0.99 times that limit, with four fifths between 0.78 and 1.22 times, and all between 0.3 and 2.5. Another 70 weak scatterers, whose limit is under 5 µΩ·cm, gave 0.8 to 2.3 times, and 34 that were run with spin 0.2 to 1.9. In semimetals and other hosts with few carriers, 46 gave 0.1 to 3.3 times. That leaves out the cases that we call unresolved and ten whose guests lay in another place, and no larger amount was compared. The functionals share these errors, so their spread is no bound on them.", "lab check": "This method narrowly passed its lab check on crystals. r²SCAN (or PBEsol, for three with moments) was off by a factor of 1.32 on average, where our limit for passing is 1.35, against the measured residual resistivities of 21 crystals with 2 to 26% of vacancies or solutes. It gave 0.6 to 1.3 times the measured value, but 3.5 times for one nitride whose perfect crystal is unstable. It put in the right order all ten pairs that differ only in amount, and whose measured values differ by over 20%. None had interstitials or exchanged atoms, and none was of NiAl, TiN, Ru, Mo, Rh or Ir.", "doubts": ["The perfect crystal should give zero, but gives 0.92 µΩ·cm in r²SCAN, 0.95 µΩ·cm in PBEsol and 0.94 µΩ·cm in LDA, as the fit can take low transitions between a crystal's own bands for scattering. This value may be too high by about as much.", "Some of these results are doubtful; see the notes after them."], "the methods' range, as % of their mean": 0, "each element's rough share of the states at the Fermi level within the atoms' spheres, in r²SCAN, %": {"Ni": 80, "Si": 20, "H": 0}, "the first cell": {"vectors, Å": [[0.012, 6.735, -11.107], [-10.281, -6.729, -5.539], [-10.294, 6.729, 5.561]], "atoms, Å": [["H", -5.32, 5.87, -2.17], ["H", -15.56, 9.27, -7.72], ["H", -15.61, 2.55, -7.73], ["H", -10.15, 7.57, 2.18], ["H", -15.6, 5.91, -2.16], ["H", -10.1, 4.22, -8.94], ["H", -12.71, 7.59, -4.94], ["H", -17.87, 0.84, 0.62], ["H", -7.85, 2.53, -0.59], ["H", -2.7, 2.54, -6.15], ["H", -10.08, 0.82, -8.91], ["H", -10.15, 4.23, -3.37], ["Si", -14.52, 0.84, -5.03], ["Si", -13.8, 2.5, -2.25], ["Si", -11.2, 2.52, -0.46], ["Si", -11.94, 0.84, -3.22], ["Si", -14.52, 0.83, 0.47], ["Si", -13.64, 9.27, -7.92], ["Si", -11.16, 9.27, -6.04], ["Si", -11.9, 7.56, -8.83], ["Si", -14.49, 4.22, -10.63], ["Si", -13.79, 5.91, -7.85], ["Si", -11.18, 5.88, -6.04], ["Si", -12.05, 4.24, -8.77], ["Si", -14.51, 4.19, -5.05], ["Si", -13.66, 5.92, -2.31], ["Si", -11.21, 5.91, -0.45], ["Si", -12.06, 4.17, -3.2], ["Si", -14.5, 4.23, 0.5], ["Si", -3.5, -0.86, -2.26], ["Si", -11.23, 12.58, -6.03], ["Si", -11.92, 4.22, 2.29], ["Si", -14.63, 7.6, -5.11], ["Si", -3.51, 2.53, -7.94], ["Si", -11.06, 9.25, -0.42], ["Si", -11.88, 7.61, -3.16], ["Si", -9.36, -2.52, -5.05], ["Si", -8.65, -0.83, -2.29], ["Si", -6.05, 5.9, -11.57], ["Si", -6.82, -2.5, -3.27], ["Si", -9.32, 0.84, -10.72], ["Si", -8.6, 2.53, -7.8], ["Si", -6.05, 2.53, -6.02], ["Si", -6.83, 0.87, -8.79], ["Si", -9.38, 0.84, -5.07], ["Si", -8.65, 2.49, -2.38], ["Si", -5.93, 2.51, -0.41], ["Si", -6.78, 0.85, -3.24], ["Si", -9.38, 0.82, 0.5], ["Si", -8.63, 9.25, -7.83], ["Si", -6.04, 9.25, -6.04], ["Si", -6.77, 7.56, -8.79], ["Si", -9.32, 4.22, -10.73], ["Si", -8.6, 5.92, -7.84], ["Si", -6.05, 5.9, -6.04], ["Si", -6.8, 4.22, -8.8], ["Si", -9.33, 4.21, -5.16], ["Si", -8.59, 5.91, -2.3], ["Si", -6.1, 5.88, -0.36], ["Si", -6.82, 4.17, -3.27], ["Si", -9.39, 4.21, 0.51], ["Si", -8.63, 5.85, 3.29], ["Si", -16.33, 5.86, -11.59], ["Si", -6.79, 4.2, 2.33], ["Si", -9.35, 7.58, -5.08], ["Si", -8.6, 9.27, -2.32], ["Si", -16.38, 2.53, -5.9], ["Si", -6.82, 7.58, -3.3], ["Si", -9.3, 7.55, 0.42], ["Si", -18.91, 2.56, -2.24], ["Si", -16.34, 2.54, -0.49], ["Si", -17.1, 0.83, -3.22], ["Si", -9.36, 10.94, -5.08], ["Si", -18.92, 5.89, -7.84], ["Si", -16.36, 5.87, -6.02], ["Si", -17.08, 4.23, -8.81], ["Si", -4.25, 0.83, -5.04], ["Si", -3.51, 2.54, -2.27], ["Si", -11.23, -4.17, -6.02], ["Si", -1.79, 0.83, -3.18], ["Si", -4.21, 0.81, 0.52], ["Si", -13.75, 2.52, -13.39], ["Si", -11.19, 2.52, -11.6], ["Si", -11.93, 0.84, -14.36], ["Si", -4.21, 4.2, -10.63], ["Si", -3.48, 5.89, -7.85], ["Si", -11.18, -0.83, -11.59], ["Si", -1.62, 4.21, -8.8], ["Si", -4.23, 4.22, -5.07], ["Si", -13.67, -0.87, -7.87], ["Si", -11.21, -0.85, -6.0], ["Si", -11.9, -2.53, -8.78], ["Si", -14.49, -2.5, -5.02], ["Si", -13.77, -0.84, -2.27], ["Si", -11.2, 5.88, -11.59], ["Si", -11.95, -2.52, -3.25], ["Si", -14.48, 0.84, -10.64], ["Si", -13.68, 2.53, -7.85], ["Si", -11.24, 2.52, -6.01], ["Si", -12.02, 0.84, -8.78], ["Si", -9.51, -5.89, -5.09], ["Si", -8.61, 2.53, -13.42], ["Si", -6.11, 2.56, -11.5], ["Si", -17.06, 7.55, -8.73], ["Si", -9.32, -2.5, -10.61], ["Si", -8.6, -0.86, -7.82], ["Si", -6.09, -0.83, -5.92], ["Si", -17.09, 4.2, -3.24], ["Ni", -15.4, 0.83, -1.71], ["Ni", -12.91, 2.51, -4.49], ["Ni", -10.36, 2.53, -3.83], ["Ni", -12.81, 0.83, -1.02], ["Ni", -15.37, 7.58, -7.27], ["Ni", -12.9, 2.52, 1.03], ["Ni", -10.32, 2.52, 1.74], ["Ni", -12.83, 7.59, -6.61], ["Ni", -15.39, 4.2, -7.27], ["Ni", -12.89, 5.9, -10.07], ["Ni", -10.31, 5.87, -9.37], ["Ni", -12.83, 4.23, -6.58], ["Ni", -15.38, 4.23, -1.72], ["Ni", -12.88, 5.89, -4.5], ["Ni", -10.32, 5.9, -3.81], ["Ni", -12.82, 4.22, -1.02], ["Ni", -5.1, 4.21, -12.84], ["Ni", -12.9, 5.9, 1.06], ["Ni", -10.33, 5.9, 1.76], ["Ni", -12.82, 10.91, -6.59], ["Ni", -5.1, 0.85, -7.28], ["Ni", -12.88, 9.26, -4.52], ["Ni", -10.31, 9.26, -3.81], ["Ni", -12.83, 7.59, -1.01], ["Ni", -10.23, 4.2, -12.86], ["Ni", -7.8, -0.81, -4.48], ["Ni", -5.19, -0.85, -3.78], ["Ni", -7.63, 4.22, -12.18], ["Ni", -10.26, 0.85, -7.26], ["Ni", -7.8, 2.54, -10.04], ["Ni", -5.22, 2.53, -9.37], ["Ni", -7.66, 0.84, -6.57], ["Ni", -10.24, 0.85, -1.72], ["Ni", -7.77, 2.51, -4.53], ["Ni", -5.18, 2.54, -3.81], ["Ni", -7.67, 0.84, -1.03], ["Ni", -10.24, 7.56, -7.28], ["Ni", -7.73, 2.52, 1.07], ["Ni", -5.18, 2.52, 1.76], ["Ni", -7.65, 7.58, -6.58], ["Ni", -10.26, 4.19, -7.29], ["Ni", -7.75, 5.9, -10.06], ["Ni", -5.18, 5.87, -9.36], ["Ni", -7.63, 4.22, -6.61], ["Ni", -10.26, 4.21, -1.71], ["Ni", -7.75, 5.87, -4.52], ["Ni", -5.17, 5.9, -3.83], ["Ni", -7.69, 4.2, -1.04], ["Ni", -10.23, 10.95, -7.29], ["Ni", -7.79, 5.86, 1.08], ["Ni", -15.48, -0.83, -3.77], ["Ni", -7.65, 10.92, -6.58], ["Ni", -10.19, 7.57, -1.71], ["Ni", -7.75, 9.27, -4.52], ["Ni", -15.43, 2.52, -9.37], ["Ni", -7.62, 7.58, -1.06], ["Ni", -10.29, 7.57, 3.84], ["Ni", -18.08, 2.52, -4.46], ["Ni", -15.48, 2.52, -3.77], ["Ni", -18.01, 0.84, -1.03], ["Ni", -10.23, 10.93, -1.72], ["Ni", -18.04, 5.89, -10.06], ["Ni", -15.48, 5.89, -9.36], ["Ni", -17.95, 4.21, -6.58], ["Ni", -5.1, 0.84, -1.72], ["Ni", -2.57, 2.52, -4.49], ["Ni", -10.3, -4.2, -9.34], ["Ni", -2.54, 0.84, -1.01], ["Ni", -5.07, 7.57, -7.29], ["Ni", -12.91, -4.2, -4.5], ["Ni", -10.33, -4.2, -3.81], ["Ni", -12.79, 0.84, -12.14], ["Ni", -5.08, 4.2, -7.29], ["Ni", -2.61, 5.86, -10.06], ["Ni", -10.32, -0.84, -14.92], ["Ni", -2.51, 4.21, -6.6], ["Ni", -5.13, 4.21, -1.72], ["Ni", -12.87, -0.86, -10.06], ["Ni", -10.3, -0.83, -9.36], ["Ni", -12.82, -2.51, -6.57], ["Ni", -15.35, 4.2, -12.83], ["Ni", -12.9, -0.83, -4.49], ["Ni", -10.35, -0.84, -3.8], ["Ni", -12.79, 4.21, -12.14], ["Ni", -15.4, 0.84, -7.26], ["Ni", -12.87, 2.53, -10.06], ["Ni", -10.31, 2.52, -9.38], ["Ni", -12.84, 0.83, -6.58], ["Ni", -10.23, 0.85, -12.86], ["Ni", -7.74, -4.21, -4.51], ["Ni", -15.46, 2.52, 1.72], ["Ni", -7.63, 0.85, -12.15], ["Ni", -10.22, -2.51, -7.27], ["Ni", -7.74, -0.83, -10.05], ["Ni", -15.44, 5.91, -3.82], ["Ni", -7.65, -2.51, -6.56]]}, "notes_on_the_results": {"doubts": ["In r²SCAN, PBEsol and LDA a higher range of η moves the value by over 20%."]}, "run_times": ["relaxations with the learned potential PET-MAD, and not DFT, 5 runs (57 to 204 atoms): 33 to 39 s each on 4 vCPUs (AMD EPYC).", "PBEsol test for moments, in VASP, 4 runs (192 to 204 atoms): 892 to 1,623 s each on 32 vCPUs (AMD EPYC, Intel Xeon).", "PBEsol relaxation, in VASP, 6 runs (192 to 204 atoms): 1,299 to 3,703 s each on 32 vCPUs (AMD EPYC, Intel Xeon).", "r²SCAN single point with optical matrix elements, in VASP, 6 runs (192 to 204 atoms): 1,381 to 2,806 s each on 32 vCPUs (AMD EPYC, Intel Xeon).", "PBEsol single point with optical matrix elements, in VASP, 6 runs (192 to 204 atoms): 1,103 to 2,067 s each on 32 vCPUs (AMD EPYC, Intel Xeon).", "LDA single point with optical matrix elements, in VASP, 6 runs (192 to 204 atoms): 884 to 2,478 s each on 32 vCPUs (AMD EPYC, Intel Xeon)."]}